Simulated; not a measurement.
{"formula": "ScIn2", "space_group": "Pnma", "property": "relaxed structure and formation energy", "method": {"name": "r²SCAN", "program": "dft", "known_error": "On alloys and other crystals with few anions or none in our tests, it missed measured formation enthalpies by 0.05 eV per atom and volumes by 1.5% on average. Its competing phases and elements may have used any of our builds. Put on one zero, their energies agreed within 0.13 meV per atom in nine of ten, but about one magnetic run in fifty ended in another state."}, "notes": ["A learned potential took the relaxation's first steps, and DFT finished it. No distortion of lower symmetry was looked for, except any that an order of spins or orbitals brings, so the crystal may be unstable against one.", "The hull is built from a list of measured and predicted phases of these elements, in the same method. Most of those were relaxed by a learned potential and then loosely by DFT, which in a few left the potential's cell as it was.", "In our tests the cohesive energies of 22 transition metals missed by 0.4 eV per atom on average, and a compound carries its elements' errors in proportion.", "The states at the Fermi level are averaged over about 0.1 eV.", "A label such as In1 counts that element's sites, in the structure's order.", "The formation energy is relative to hcp Sc (ferromagnetic in r²SCAN, unlike the real metal; the moments lower that metal by about 40 meV per Sc atom) and tetragonal In."], "values": {"formation_energy_eV_per_atom": -0.415, "energy_above_hull_meV_per_atom": 53, "cohesive_energy_eV_per_atom": 3.36, "band_gap_eV": 0.0, "states_at_fermi_level_per_eV_per_atom": 0.7, "unenhanced_sommerfeld_coefficient_mJ_per_K2_per_mol_of_atoms": 1.64, "density_g_per_cm3": 6.63, "volume_Å3_per_atom": 22.94, "magnetic_order": "none", "dimensions_of_bonding": 3, "is_polar": false, "nearest_neighbours_Å": {"Sc–In": 3.02, "In–In": 3.07}, "neighbours": {"Sc": "10 In at 3.02 to 3.32 Å and 2 Sc at 3.42 Å [cuboctahedron]", "In1": "7 In at 3.07 to 3.47 Å and 5 Sc (2 at 3.12, 2 at 3.18 and 1 at 3.28 Å) [cuboctahedron]", "In2": "5 Sc (2 at 3.02, 2 at 3.15 and 1 at 3.32 Å) and 7 In at 3.07 to 3.47 Å [cuboctahedron]"}, "lowest_mixture_of_other_formulas": [{"formula": "Sc3In7", "space_group": "C2/m", "share_of_atoms": 0.833, "formation_energy_eV_per_atom": -0.429, "structure_is_from": "Alexandria"}, {"formula": "ScIn", "space_group": "P4/mmm", "share_of_atoms": 0.167, "formation_energy_eV_per_atom": -0.556, "structure_is_from": "the Materials Project"}], "energy_above_that_mixture_meV_per_atom": 35}, "structure": {"cell": {"a": 6.218, "b": 4.392, "c": 10.079}, "sites": [["Sc", "4c", 0.1298, 0.25, 0.1024], ["In", "4c", 0.1298, 0.25, 0.4283], ["In", "4c", 0.1343, 0.25, 0.7729]], "relaxed_in": "r²SCAN", "before_relaxation": {"source": "a calculated one from the Alexandria database", "space_group": "Pnma", "cell": {"a": 6.259, "b": 4.41, "c": 10.116}, "sites": [["Sc", "4c", 0.129, 0.25, 0.1011], ["In", "4c", 0.1306, 0.25, 0.4276], ["In", "4c", 0.1316, 0.25, 0.7706]]}}, "notes_on_the_results": {"notes": ["The crystal lies 53 meV per atom above another structure of this formula, one from the Materials Project in space group Cmmm. That structure has a formation energy of −0.467 eV per atom and 22.6 Å³ per atom, and is listed with 6 atoms in its primitive cell. On its own mesh of k-points, that structure's gap is zero in r²SCAN.", "No lower state came from starting with parallel or opposed spins."]}, "run_times": {"relaxation_and_ground_state": ["The learned potential PET-MAD, first guess at the structure, which DFT may not use (12 atoms): 9 s on 4 vCPUs (AMD EPYC).", "r²SCAN single point, 10 runs (12 atoms): from 13 s (120 k-points, light settings) to 45 s (120 k-points, spin-polarised, light settings) on 4 vCPUs (Intel Xeon), summing to 5.2 min.", "r²SCAN single point, 7 runs: from 8 s (12 atoms, 120 k-points, spin-polarised, light settings) to 33 s (24 atoms, 64 k-points, spin-polarised, light settings) on 16 vCPUs, summing to 2.5 min.", "r²SCAN relaxation (12 atoms, 140 k-points, 5 steps): 13 s on 16 vCPUs (Intel Xeon).", "r²SCAN single point with band energies (12 atoms, 168 k-points, bands at 174 k-points): 17 s on 16 vCPUs (Intel Xeon).", "Together these used 70 vCPU-minutes."]}}